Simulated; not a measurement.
{"formula": "CrNi2Ru", "space_group": "Pmmn", "property": "plasma frequency and Fermi velocity", "method": {"name": "r²SCAN", "program": "The DFT code and BoltzTraP2 26.3.1", "known_error": "In our tests on 28 metals, its plasma frequencies missed the measured ones by 13% in the median and were mostly too high, most of all in the magnets Fe and FeSn, at 1.7 and 2.6 times the measured."}, "notes": ["BoltzTraP2 interpolated the bands from 1260 irreducible k-points. The sums over the Fermi surface are at 300 K, without spin–orbit coupling. The plasma frequency is Drude's, unscreened. All electrons are taken to have one mean free path λ, which isn't calculated. Correlations that make electrons heavier are left out.", "These are the figures of the magnetic order that is given, and can change much with that order.", "The remaining notes are on the crystal's structure and ground state.", "r²SCAN puts the magnetic metals Cr, Fe and Co too low in energy beside many of their compounds, so one that has been made can seem unstable, most of all where that element is among its competing phases.", "r²SCAN can give a metal moments that are too large, or that the real one lacks, and can choose the wrong order."], "caution": "The crystal's structure or ground state is in some doubt; see the notes after the results.", "values": {"plasma_frequency_eV": 2.45, "rms_fermi_velocity_1e5_m_per_s": 1.63, "resistivity_times_mean_free_path_1e-16_ohm_m2": 15.3, "lowest_plasma_frequency_eV": 2.16, "highest_plasma_frequency_eV": 2.63, "resistivity_times_mean_free_path_along_best_axis_1e-16_ohm_m2": 13.6, "resistivity_times_mean_free_path_along_worst_axis_1e-16_ohm_m2": 18.6}, "structure": {"origin_choice": 2, "cell": {"a": 4.136, "b": 5.085, "c": 4.478}, "sites": [["Cr", "2a", 0.25, 0.25, 0.1636], ["Ni", "4e", 0.25, 0.498, 0.6549], ["Ru", "2b", 0.25, 0.75, 0.1641]], "relaxed_in": "r²SCAN", "starting_structure": "a calculated one from the Alexandria database"}, "ground_state": {"method": "r²SCAN", "program": "dft", "energy_above_hull_meV_per_atom": 54, "magnetic_order": "antiferromagnetic"}, "notes_on_the_results": {"notes": ["The plasma frequency is 2.63 eV along b, 2.52 along c and 2.16 along a, with a root mean square of 2.45. On their own k-mesh, these sums have 1.02 states per eV and atom at the Fermi level.", "The resistivity times λ is 13.6 × 10⁻¹⁶ Ω m² along c, 14.6 along b and 18.6 along a, with a harmonic mean of 15.3.", "The remaining notes are on the crystal's structure and ground state.", "The ground state leaves out spin–orbit coupling, which is strong on Ru, and can change or remove the moments, and with them the order and any gap."]}, "run_times": {"this_property": ["r²SCAN single point with band energies, 14 runs (16 atoms, 448 k-points, spin-polarised): from 23 s (bands at 80 k-points) to 76 s (bands at 315 k-points) on 16 vCPUs, summing to 11 min.", "BoltzTraP2, band interpolation and Boltzmann transport, 4 runs (16 atoms, 28 bands): from 6 s (80 irreducible k-points) to 15 s (1,260 irreducible k-points) on 4 vCPUs (Intel Xeon), summing to 36 s.", "Together these used 3.0 vCPU-hours."]}}